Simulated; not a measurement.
{"formula": "Cr8Fe", "space_group": "I4/mmm", "property": "magnetic moments under pressure", "method": {"name": "r²SCAN, from cells of slightly less and more volume with the shape and atoms relaxed, at 0 K", "program": "dft", "known_error": "In our tests of r²SCAN on three strongly magnetic metals, the net moment's fall with pressure was within 12% of the measured one in two of them, but three times too small in YFe₂, and in 29 crystals whose d ln m/d ln V was 1 or more, another meta-GGA found no magnetic order in half, and typically differed by a factor of two in the rest."}, "notes": ["r²SCAN can give V, Cr or Mn moments that are too large, or that the real metal lacks, and may then make it far too soft. In one test, on ten metals in which a third or more of the atoms were of those elements and had at least 1 μB, three bulk moduli were 24 to 43% below the measured ones, and the rest within 18%.", "The remaining notes are on the crystal's structure and ground state.", "r²SCAN puts the magnetic metals Cr, Fe and Co too low in energy beside many of their compounds, so one that has been made can seem unstable, most of all where that element is among its competing phases.", "r²SCAN can give a metal moments that are too large, or that the real one lacks, and can choose the wrong order."], "values": {"log_moment_slope_with_log_volume": 1.71, "hydrostatic_bulk_modulus_GPa": 116}, "structure": {"cell": {"a": 8.792, "c": 2.95}, "sites": [["Cr", "8h", 0.3348, 0.3348, 0], ["Cr", "8i", 0.3307, 0, 0], ["Fe", "2a", 0, 0, 0]], "relaxed_in": "r²SCAN", "starting_structure": "a calculated one from the Alexandria database"}, "ground_state": {"method": "r²SCAN", "program": "dft", "energy_above_hull_meV_per_atom": 96, "magnetic_order": "antiferromagnetic"}, "notes_on_the_results": {"notes": ["With 2% less and more volume (steps of 0.02 in ln V), and the shape and atoms relaxed, in the same magnetic order, the pressure changes by +2.39 and −2.24 GPa, which is a bulk modulus of 116 GPa. Each 1% of volume changes a by 0.33% and c by 0.34%.", "The integral of the spin density's size, which is 2.50 μB per atom, changes by −3.53% when squeezed and by +3.30% when stretched, so d ln m/d ln V is 1.71."]}, "run_times": {"this_property": ["r²SCAN relaxation in a fixed cell, 5 runs (18 atoms, 384 k-points, spin-polarised): from 28 s (2 steps) to 50 s (3 steps) on 16 vCPUs (Intel Xeon), summing to 3.1 min."]}}